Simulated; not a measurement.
{"material": "PtCoO₂ on Si(001)", "family": "metallic compounds on silicon and germanium", "design": {"semiconductor": "Si", "face": "(001)", "contact": "PtCoO2"}, "name": "PtCoO₂ on Si(001)", "semiconductor": "Si", "semiconductor_face": "(001)", "contact": "PtCoO2", "contact_structure": "delafossite", "contact_space_group": "R-3m", "spin": "none, so any magnetic order is left out", "terminating_element": null, "segregated_element": null, "method": "Periodic cells of alternating semiconductor and contact, each with two interfaces and its own orientation of the contact, which takes the strain. The learned potential PET-MAD chose each cell's endings and arrangement. Our DFT code then relaxed all but the semiconductor's middle in r²SCAN (PAW, 480 eV). A barrier joins r²SCAN's Fermi level to the bulk's HSE06 band edges through the electrostatic potential in that middle, with spin–orbit coupling in the valence edge. It and the interface energy are means of the cell's two interfaces. The interface energy is against the bulk semiconductor and the strained contact, whose strain energy is the learned potential's, at the chemical potentials given, which are in the middle of any range that is left free, and against the pure element for any added atoms. That with no reservoir has each cell at the potentials that favour it least, of those that the two crystals allow. A relaxation has settled once its forces are under 0.12 eV/Å and the next step promises under 0.03 eV, or once they are under 0.35 eV/Å and two steps have gained under 0.03 eV.", "check_against_measurements": {"summary": "This method failed its comparison with measurements on such contacts. Against published barriers of 12 compound contacts on Si and Ge, half of them sputtered nitrides and most with one reading, it was 0.30 eV off (root mean square). The difference between two contacts was 0.36 eV off, which is worse than the 0.26 eV of predicting none, and had the right sign in only 7 of 18 pairs that differ by 0.2 eV or more. Three of the nitrides, including the worst miss, had an amorphous layer at the interface, which the calculation lacks, but it fails without them too. SiGe and interface energies are unchecked. So these values are this method's, and aren't known to be a real contact's.", "properties": {}}, "notes": ["every interface is clean and at 0 K; the search lets the outer 3 to 4 Å of each crystal mix, which for a reactive metal can take up most or all of the contact, as that may be only 11 Å thick", "the search is short and can miss the lowest arrangement, and the barriers have no image lowering or band bending", "the k-mesh is shifted to leave out the zone's centre, so states at a band's very edge aren't sampled; a negative barrier means that the Fermi level lies in the band, and its size is rough", "VASP supplied the band edges' small steps from the k-mesh to the true extrema, and the spin–orbit shift"], "caution": "Some of these results are doubtful; see the notes after them.", "electron_barrier_eV": 0.66, "hole_barrier_eV": 0.46, "hse06_band_gap_eV": 1.12, "interface_energy_J_per_m2": -5.2, "interface_energy_with_no_reservoir_J_per_m2": -3.19, "values_are": "means over the cells", "cells_without_a_result": 0, "barrier_standard_error_eV": 0.26, "barrier_standard_error_is": "from the difference between a cell's two interfaces", "chemical_potentials_against_the_elements_eV": {"Si": 0.0, "Pt": -1.44, "Co": -1.44, "O": -0.72}, "cells": [{"contact_face": "(0001)", "contact_strains_percent": [2.0, -1.8], "area_angstrom2": 103.6, "formula": "Co30O93Pt45Si134", "electron_barrier_eV": 0.66, "hole_barrier_eV": 0.46, "interface_energy_J_per_m2": -5.2, "rough_electron_barriers_at_the_semiconductors_upper_and_lower_faces_from_the_field_in_its_middle_eV": [0.41, 0.92], "depth_of_the_deepest_atom_whose_bonding_differs_from_the_bulks_angstrom": 4.3, "k_mesh": [4, 2, 1], "largest_force_eV_per_angstrom": 0.063, "relaxation_settled": true, "thickest_mixed_layer_angstrom": 4.4, "contact_atoms": 168, "contact_atoms_over_3.6_angstrom_from_the_semiconductors": 103, "structure_from_the_learned_potential": {"lattice_angstrom": [[3.846, 7.693, 0.0], [-11.539, 3.846, 0.0], [0.329, -3.909, 43.333]], "species": ["Pt", "Pt", "Pt", "Pt", "Pt", "Pt", "Pt", "Pt", "Pt", "Pt", "Pt", "Pt", "Pt", "Pt", "Si", "Si", "Si", "O", "O", "Si", "O", "Si", "Si", "Si", "O", "O", "Pt", "Si", "O", "O", "O", "O", "O", "O", "O", "O", "O", "Si", "O", "Si", "Si", "Si", "Si", "Si", "Si", "O", "Si", "Si", "Si", "Si", "Si", "Si", "Si", "Si", "Si", "Si", "Si", "Si", "Si", "Si", "Si", "Si", "Si", "Si", "Si", "Si", "Si", "Si", "Si", "Si", "Si", "Si", "Si", "Si", "Si", "Si", "Si", "Si", "Si", "Si", "Si", "Si", "Si", "Si", "Si", "Si", "Si", "Si", "Si", "Si", "Si", "Si", "Si", "Si", "Si", "Si", "Si", "Si", "Si", "Si", "Si", "Si", "Si", "Si", "Si", "Si", "Si", "Si", "Si", "Si", "Si", "Si", "Si", "Si", "Si", "Si", "Si", "Si", "Si", "Si", "Si", "Si", "Si", "Si", "Si", "Si", "Si", "Si", "Si", "Si", "Si", "Si", "Si", "Si", "Si", "Si", "Si", "Si", "Si", "Si", "Si", "Si", "Si", "Si", "Si", "Si", "Si", "Si", "Si", "Si", "Si", "O", "Si", "O", "Si", "O", "Si", "O", "Si", "Si", "Si", "Si", "O", "O", "O", "O", "O", "O", "O", "Si", "Si", "Pt", "Si", "Si", "O", "O", "O", "O", "O", "Si", "O", "Si", "Si", "Pt", "Pt", "Pt", "Pt", "Pt", "Pt", "Pt", "Pt", "Pt", "Pt", "Pt", "Pt", "Pt", "Pt", "O", "O", "O", "O", "O", "O", "O", "O", "O", "O", "O", "O", "O", "O", "O", "Co", "Co", "Co", "Co", "Co", "Co", "Co", "Co", "Co", "Co", "Co", "Co", "Co", "Co", "Co", "O", "O", "O", "O", "O", "O", "O", "O", "O", "O", "O", "O", "O", "O", "O", "Pt", "Pt", "Pt", "Pt", "Pt", "Pt", "Pt", "Pt", "Pt", "Pt", "Pt", "Pt", "Pt", "Pt", "Pt", "O", "O", "O", "O", "O", "O", "O", "O", "O", "O", "O", "O", "O", "O", "O", "Co", "Co", "Co", "Co", "Co", "Co", "Co", "Co", "Co", "Co", "Co", "Co", "Co", "Co", "Co", "O", "O", "O", "O", "O", "O", "O", "O", "O", "O", "O", "O", "O", "O", "O"], "cartesian_positions_angstrom": [[-7.376, 5.925, -16.566], [-2.839, 1.679, -16.491], [-6.251, 10.994, -16.488], [-1.837, 9.004, -16.444], [-7.364, 3.329, -16.477], [-0.079, 1.893, -16.409], [-7.445, 8.544, -16.417], [-4.594, 4.015, -16.363], [2.541, 7.087, -16.351], [-4.723, 8.55, -16.254], [-3.119, 6.409, -16.238], [-0.206, 6.901, -16.167], [-1.694, 4.103, -16.176], [1.432, 4.283, -16.113], [-9.465, 5.912, -15.661], [-6.069, 4.958, -14.936], [-4.28, 7.17, -14.43], [-1.635, 9.128, -14.398], [-6.59, 10.836, -14.416], [-8.408, 8.29, -14.435], [-2.79, 1.779, -14.381], [-0.223, 8.302, -14.335], [3.224, 7.159, -14.211], [-2.07, 3.316, -14.062], [-9.453, 5.493, -14.058], [-5.384, 6.05, -13.9], [-7.214, 3.095, -13.895], [-9.247, 3.963, -13.561], [2.752, 5.751, -13.52], [-7.711, 7.396, -13.238], [-0.677, 3.114, -13.2], [-3.719, 7.771, -13.018], [-3.104, 3.965, -12.952], [-0.011, 7.628, -12.872], [-0.707, 0.391, -12.86], [-9.792, 3.844, -12.014], [1.664, 3.695, -11.916], [0.072, 3.445, -11.803], [-5.45, 3.904, -11.672], [-8.252, 7.531, -11.701], [-7.077, 3.729, -11.644], [-3.841, 3.953, -11.499], [-11.381, 3.866, -11.506], [-3.126, 7.762, -11.483], [-0.673, 7.833, -11.383], [-0.578, 4.816, -11.24], [-7.759, 9.505, -10.38], [-7.679, 5.673, -10.36], [-3.748, 9.618, -10.2], [-3.795, 2.008, -10.164], [-3.714, 5.88, -10.181], [-0.166, 5.95, -10.11], [-0.022, 1.846, -10.116], [-5.798, 9.584, -8.985], [-5.756, 5.845, -8.959], [1.907, 5.753, -8.931], [-9.56, 5.715, -8.892], [-5.725, 1.987, -8.779], [-1.926, 1.881, -8.789], [-1.958, 5.82, -8.654], [-9.602, 7.671, -7.541], [-9.614, 3.797, -7.539], [-5.778, 7.717, -7.536], [-5.768, 3.942, -7.503], [1.926, 7.636, -7.478], [-1.925, 3.82, -7.431], [-1.922, 7.768, -7.385], [0.017, -0.014, -6.135], [0.028, 3.838, -6.129], [-7.698, 3.846, -6.145], [-7.692, 7.7, -6.145], [0.02, 7.691, -6.092], [-3.863, 3.853, -6.113], [-3.88, 7.708, -6.112], [0.0, 1.923, -4.76], [0.0, 5.77, -4.76], [-7.693, 5.77, -4.76], [-7.693, 9.616, -4.76], [-3.846, 1.923, -4.76], [-3.846, 5.77, -4.76], [-3.846, 9.616, -4.76], [-5.77, 9.616, -3.4], [-9.616, 5.77, -3.4], [-5.77, 1.923, -3.4], [-5.77, 5.77, -3.4], [1.923, 5.77, -3.4], [-1.923, 1.923, -3.4], [-1.923, 5.77, -3.4], [-9.616, 3.846, -2.04], [-9.616, 7.693, -2.04], [-5.77, 3.846, -2.04], [-5.77, 7.693, -2.04], [1.923, 7.693, -2.04], [-1.923, 3.846, -2.04], [-1.923, 7.693, -2.04], [-3.846, 7.693, -0.68], [-7.693, 3.846, -0.68], [0.0, 7.693, -0.68], [-3.846, 3.846, -0.68], [-7.693, 7.693, -0.68], [0.0, 0.0, -0.68], [0.0, 3.846, -0.68], [-3.846, 9.616, 0.68], [-7.693, 5.77, 0.68], [-3.846, 1.923, 0.68], [-3.846, 5.77, 0.68], [-7.693, 9.616, 0.68], [0.0, 1.923, 0.68], [0.0, 5.77, 0.68], [-1.923, 5.77, 2.04], [-5.77, 1.923, 2.04], [1.923, 5.77, 2.04], [-1.923, 1.923, 2.04], [-5.77, 5.77, 2.04], [-5.77, 9.616, 2.04], [-9.616, 5.77, 2.04], [-1.923, 7.693, 3.4], [-5.77, 3.846, 3.4], [1.923, 7.693, 3.4], [-1.923, 3.846, 3.4], [-5.77, 7.693, 3.4], [-9.616, 3.846, 3.4], [-9.616, 7.693, 3.4], [0.0, 3.846, 4.76], [0.0, 7.693, 4.76], [-7.693, 7.693, 4.76], [0.0, 0.0, 4.76], [-3.846, 3.846, 4.76], [-3.846, 7.693, 4.76], [-7.693, 3.846, 4.76], [-0.002, 5.765, 6.129], [-3.878, 1.934, 6.109], [-7.649, 9.609, 6.137], [0.034, 1.92, 6.073], [-3.862, 5.745, 6.171], [-3.929, 9.618, 6.149], [-7.643, 5.779, 6.125], [-1.919, 5.764, 7.479], [-1.896, 1.866, 7.372], [-5.829, 1.875, 7.436], [-9.588, 5.816, 7.426], [1.959, 5.807, 7.447], [-5.788, 5.758, 7.605], [-5.814, 9.548, 7.654], [-9.492, 7.755, 8.77], [-2.146, 7.697, 8.804], [-9.906, 3.955, 8.813], [1.792, 7.71, 8.816], [-5.758, 3.707, 8.832], [-5.715, 7.589, 9.146], [-1.307, 2.936, 9.373], [-3.454, 5.422, 9.928], [-0.222, 7.554, 10.034], [-8.83, 3.954, 10.041], [-0.239, 0.85, 10.007], [-0.191, 5.943, 10.284], [0.293, 4.411, 10.215], [-2.755, 2.864, 10.147], [-3.964, 3.927, 10.289], [-7.76, 7.747, 10.369], [-3.719, 6.977, 10.519], [-7.328, 3.554, 10.514], [-7.776, 9.21, 11.167], [-3.633, 9.765, 11.24], [-0.448, 8.272, 11.493], [-6.933, 4.701, 11.576], [-8.138, 6.75, 11.568], [0.789, 4.163, 11.75], [-4.39, 3.854, 11.838], [0.184, 1.04, 12.327], [-8.077, 5.411, 12.589], [-3.374, 6.987, 12.836], [-7.421, 9.354, 12.762], [-4.193, 9.621, 12.794], [-9.89, 5.543, 12.825], [-5.789, 8.931, 12.848], [0.97, 6.665, 12.9], [-1.071, 1.813, 12.948], [-7.465, 11.014, 12.958], [-0.32, 7.829, 13.055], [-8.447, 3.551, 13.056], [1.016, 4.958, 13.143], [-4.197, 4.822, 13.139], [-8.626, 8.535, 14.565], [-7.364, 6.056, 14.7], [-3.127, 9.033, 14.744], [-1.56, 6.79, 14.769], [-4.091, 1.561, 14.805], [-2.803, 4.238, 14.851], [-5.497, 4.107, 14.865], [-0.058, 4.423, 14.977], [-1.247, 1.891, 14.946], [-10.03, 5.882, 14.961], [-5.853, 8.747, 14.978], [1.285, 6.919, 15.036], [-8.416, 3.611, 15.061], [-7.453, 11.098, 15.052], [-4.086, 1.633, 17.02], [-2.788, 4.156, 17.047], [-5.635, 3.901, 17.012], [-8.433, 3.648, 17.025], [-1.531, 6.696, 16.993], [-4.342, 6.45, 17.004], [-7.155, 6.207, 16.967], [-10.006, 5.964, 16.972], [-1.29, 1.87, 16.985], [-3.041, 9.022, 16.95], [-5.88, 8.736, 16.952], [-8.714, 8.498, 16.947], [-0.02, 4.396, 17.087], [-7.431, 11.085, 17.013], [1.308, 6.977, 17.01], [-0.186, 7.666, 17.948], [-2.75, 2.537, 17.979], [-5.56, 2.275, 17.947], [-4.521, 9.695, 17.932], [-1.463, 5.095, 18.0], [-4.275, 4.848, 17.952], [-7.091, 4.591, 17.954], [-9.919, 4.325, 17.959], [2.641, 7.921, 17.962], [-3.006, 7.388, 17.925], [-5.802, 7.121, 17.922], [-8.628, 6.89, 17.92], [0.07, 2.783, 17.979], [-7.363, 9.431, 17.928], [1.367, 5.334, 17.96], [-0.094, 6.043, 18.934], [-2.672, 0.894, 18.927], [-1.644, 8.335, 18.902], [-4.466, 8.08, 18.888], [-1.386, 3.456, 18.96], [-4.22, 3.206, 18.935], [-7.042, 2.943, 18.904], [-6.001, 10.377, 18.901], [2.726, 6.28, 18.91], [-2.939, 5.785, 18.929], [-5.753, 5.52, 18.91], [-8.578, 5.268, 18.909], [0.147, 1.146, 18.927], [-7.296, 7.819, 18.89], [1.438, 3.714, 18.923], [-4.21, 3.198, 20.925], [-2.936, 5.767, 20.918], [-5.758, 5.517, 20.903], [-8.575, 5.27, 20.909], [-1.638, 8.323, 20.9], [-4.474, 8.074, 20.888], [-7.298, 7.827, 20.898], [1.426, 3.723, 20.926], [-1.385, 3.461, 20.951], [-7.038, 2.944, 20.895], [-6.005, 10.383, 20.906], [2.721, 6.286, 20.919], [-0.098, 6.027, 20.932], [0.149, 1.15, 20.933], [-2.669, 0.892, 20.93], [-4.202, 3.195, 22.92], [-2.931, 5.749, 22.912], [-5.759, 5.518, 22.894], [-8.574, 5.282, 22.903], [-1.632, 8.311, 22.893], [-4.48, 8.065, 22.878], [-7.29, 7.836, 22.903], [1.418, 3.729, 22.927], [-1.386, 3.467, 22.95], [-7.033, 2.956, 22.877], [-6.008, 10.394, 22.905], [2.717, 6.294, 22.916], [-0.096, 6.014, 22.934], [0.149, 1.16, 22.927], [-2.666, 0.897, 22.929], [-4.149, 1.57, 23.89], [-2.878, 4.124, 23.905], [-5.686, 3.879, 23.854], [-8.507, 3.643, 23.862], [-1.577, 6.695, 23.87], [-4.406, 6.435, 23.849], [-7.228, 6.201, 23.859], [-10.051, 5.936, 23.892], [-1.321, 1.834, 23.907], [-3.119, 9.014, 23.817], [-5.923, 8.773, 23.869], [-8.754, 8.507, 23.87], [-0.046, 4.383, 23.917], [-7.473, 11.084, 23.892], [1.252, 6.977, 23.892], [-0.228, 7.636, 24.816], [-2.79, 2.494, 24.844], [-5.651, 2.254, 24.805], [-4.548, 9.72, 24.78], [-1.535, 5.067, 24.876], [-4.357, 4.82, 24.826], [-7.13, 4.581, 24.772], [-9.973, 4.318, 24.84], [2.604, 7.921, 24.88], [-3.071, 7.366, 24.768], [-5.856, 7.139, 24.849], [-8.704, 6.879, 24.822], [0.033, 2.747, 24.867], [-7.394, 9.448, 24.793], [1.319, 5.352, 24.857]]}, "structure_relaxed_in_r2scan": {"lattice_angstrom": [[3.846, 7.693, 0.0], [-11.539, 3.846, 0.0], [0.31, -3.931, 43.363]], "species": ["Pt", "Pt", "Pt", "Pt", "Pt", "Pt", "Pt", "Pt", "Pt", "Pt", "Pt", "Pt", "Pt", "Pt", "Si", "Si", "Si", "O", "O", "Si", "O", "Si", "Si", "Si", "O", "O", "Pt", "Si", "O", "O", "O", "O", "O", "O", "O", "O", "O", "Si", "O", "Si", "Si", "Si", "Si", "Si", "Si", "O", "Si", "Si", "Si", "Si", "Si", "Si", "Si", "Si", "Si", "Si", "Si", "Si", "Si", "Si", "Si", "Si", "Si", "Si", "Si", "Si", "Si", "Si", "Si", "Si", "Si", "Si", "Si", "Si", "Si", "Si", "Si", "Si", "Si", "Si", "Si", "Si", "Si", "Si", "Si", "Si", "Si", "Si", "Si", "Si", "Si", "Si", "Si", "Si", "Si", "Si", "Si", "Si", "Si", "Si", "Si", "Si", "Si", "Si", "Si", "Si", "Si", "Si", "Si", "Si", "Si", "Si", "Si", "Si", "Si", "Si", "Si", "Si", "Si", "Si", "Si", "Si", "Si", "Si", "Si", "Si", "Si", "Si", "Si", "Si", "Si", "Si", "Si", "Si", "Si", "Si", "Si", "Si", "Si", "Si", "Si", "Si", "Si", "Si", "Si", "Si", "Si", "Si", "Si", "Si", "Si", "O", "Si", "O", "Si", "O", "Si", "O", "Si", "Si", "Si", "Si", "O", "O", "O", "O", "O", "O", "O", "Si", "Si", "Pt", "Si", "Si", "O", "O", "O", "O", "O", "Si", "O", "Si", "Si", "Pt", "Pt", "Pt", "Pt", "Pt", "Pt", "Pt", "Pt", "Pt", "Pt", "Pt", "Pt", "Pt", "Pt", "O", "O", "O", "O", "O", "O", "O", "O", "O", "O", "O", "O", "O", "O", "O", "Co", "Co", "Co", "Co", "Co", "Co", "Co", "Co", "Co", "Co", "Co", "Co", "Co", "Co", "Co", "O", "O", "O", "O", "O", "O", "O", "O", "O", "O", "O", "O", "O", "O", "O", "Pt", "Pt", "Pt", "Pt", "Pt", "Pt", "Pt", "Pt", "Pt", "Pt", "Pt", "Pt", "Pt", "Pt", "Pt", "O", "O", "O", "O", "O", "O", "O", "O", "O", "O", "O", "O", "O", "O", "O", "Co", "Co", "Co", "Co", "Co", "Co", "Co", "Co", "Co", "Co", "Co", "Co", "Co", "Co", "Co", "O", "O", "O", "O", "O", "O", "O", "O", "O", "O", "O", "O", "O", "O", "O"], "cartesian_positions_angstrom": [[-7.256, 5.954, -16.536], [-2.824, 1.681, -16.489], [-6.236, 11.02, -16.482], [-1.845, 9.017, -16.444], [-7.334, 3.382, -16.47], [-0.049, 1.947, -16.415], [-7.39, 8.578, -16.38], [-4.573, 4.084, -16.363], [2.584, 7.119, -16.359], [-4.675, 8.572, -16.195], [-3.094, 6.448, -16.206], [-0.165, 6.962, -16.184], [-1.744, 4.077, -16.174], [1.557, 4.218, -16.152], [-9.375, 5.854, -15.694], [-6.023, 4.947, -14.855], [-4.249, 7.183, -14.379], [-1.656, 9.139, -14.399], [-6.593, 10.845, -14.419], [-8.374, 8.252, -14.407], [-2.822, 1.777, -14.393], [-0.252, 8.292, -14.314], [3.217, 7.119, -14.202], [-2.099, 3.315, -14.04], [-9.426, 5.461, -14.086], [-5.352, 6.06, -13.844], [-7.217, 3.028, -13.864], [-9.24, 3.94, -13.55], [2.749, 5.717, -13.514], [-7.671, 7.383, -13.194], [-0.691, 3.103, -13.204], [-3.692, 7.792, -12.967], [-3.11, 3.936, -12.905], [-0.056, 7.639, -12.845], [-0.719, 0.366, -12.859], [-9.81, 3.844, -12.016], [1.667, 3.651, -11.933], [0.068, 3.437, -11.806], [-5.469, 3.944, -11.722], [-8.255, 7.517, -11.667], [-7.082, 3.738, -11.604], [-3.868, 3.939, -11.462], [-11.394, 3.855, -11.496], [-3.112, 7.742, -11.431], [-0.694, 7.829, -11.344], [-0.553, 4.832, -11.269], [-7.776, 9.496, -10.378], [-7.688, 5.665, -10.339], [-3.761, 9.6, -10.195], [-3.812, 1.996, -10.149], [-3.71, 5.86, -10.161], [-0.168, 5.938, -10.103], [-0.039, 1.844, -10.117], [-5.81, 9.59, -8.978], [-5.756, 5.831, -8.943], [1.892, 5.747, -8.93], [-9.579, 5.71, -8.883], [-5.736, 1.993, -8.766], [-1.935, 1.884, -8.782], [-1.95, 5.795, -8.64], [-9.606, 7.67, -7.541], [-9.628, 3.797, -7.532], [-5.78, 7.715, -7.536], [-5.775, 3.937, -7.487], [1.917, 7.634, -7.482], [-1.928, 3.81, -7.415], [-1.926, 7.76, -7.394], [0.004, -0.014, -6.134], [0.029, 3.836, -6.123], [-7.709, 3.847, -6.139], [-7.696, 7.699, -6.147], [0.015, 7.691, -6.096], [-3.867, 3.85, -6.104], [-3.881, 7.708, -6.116], [0.0, 1.923, -4.76], [0.0, 5.77, -4.76], [-7.693, 5.77, -4.76], [-7.693, 9.616, -4.76], [-3.846, 1.923, -4.76], [-3.846, 5.77, -4.76], [-3.846, 9.616, -4.76], [-5.77, 9.616, -3.4], [-9.616, 5.77, -3.4], [-5.77, 1.923, -3.4], [-5.77, 5.77, -3.4], [1.923, 5.77, -3.4], [-1.923, 1.923, -3.4], [-1.923, 5.77, -3.4], [-9.616, 3.846, -2.04], [-9.616, 7.693, -2.04], [-5.77, 3.846, -2.04], [-5.77, 7.693, -2.04], [1.923, 7.693, -2.04], [-1.923, 3.846, -2.04], [-1.923, 7.693, -2.04], [-3.846, 7.693, -0.68], [-7.693, 3.846, -0.68], [0.0, 7.693, -0.68], [-3.846, 3.846, -0.68], [-7.693, 7.693, -0.68], [0.0, 0.0, -0.68], [0.0, 3.846, -0.68], [-3.846, 9.616, 0.68], [-7.693, 5.77, 0.68], [-3.846, 1.923, 0.68], [-3.846, 5.77, 0.68], [-7.693, 9.616, 0.68], [0.0, 1.923, 0.68], [0.0, 5.77, 0.68], [-1.923, 5.77, 2.04], [-5.77, 1.923, 2.04], [1.923, 5.77, 2.04], [-1.923, 1.923, 2.04], [-5.77, 5.77, 2.04], [-5.77, 9.616, 2.04], [-9.616, 5.77, 2.04], [-1.923, 7.693, 3.4], [-5.77, 3.846, 3.4], [1.923, 7.693, 3.4], [-1.923, 3.846, 3.4], [-5.77, 7.693, 3.4], [-9.616, 3.846, 3.4], [-9.616, 7.693, 3.4], [0.0, 3.846, 4.76], [0.0, 7.693, 4.76], [-7.693, 7.693, 4.76], [0.0, 0.0, 4.76], [-3.846, 3.846, 4.76], [-3.846, 7.693, 4.76], [-7.693, 3.846, 4.76], [0.025, 5.756, 6.134], [-3.851, 1.935, 6.117], [-7.648, 9.608, 6.131], [0.05, 1.913, 6.072], [-3.94, 5.74, 6.157], [-3.946, 9.619, 6.145], [-7.655, 5.776, 6.12], [-1.966, 6.103, 7.296], [-1.859, 1.886, 7.378], [-5.831, 1.905, 7.394], [-9.581, 5.802, 7.435], [1.976, 5.787, 7.46], [-5.827, 5.774, 7.615], [-5.819, 9.538, 7.664], [-9.515, 7.736, 8.777], [-2.154, 7.8, 8.862], [-9.871, 3.942, 8.814], [1.823, 7.698, 8.796], [-5.764, 3.719, 8.801], [-5.73, 7.578, 9.174], [-1.28, 2.837, 9.447], [-3.396, 5.371, 9.861], [-0.183, 7.53, 9.982], [-8.819, 3.936, 10.065], [-0.206, 0.808, 10.022], [-0.256, 5.922, 10.246], [0.248, 4.392, 10.197], [-2.78, 2.778, 10.111], [-3.948, 3.886, 10.24], [-7.784, 7.732, 10.366], [-3.742, 6.911, 10.469], [-7.3, 3.561, 10.514], [-7.766, 9.179, 11.194], [-3.582, 9.773, 11.233], [-0.386, 8.262, 11.436], [-6.902, 4.714, 11.564], [-8.196, 6.7, 11.523], [0.84, 4.189, 11.71], [-4.361, 3.818, 11.787], [0.186, 1.026, 12.337], [-8.069, 5.396, 12.585], [-3.362, 6.956, 12.746], [-7.406, 9.351, 12.782], [-4.145, 9.607, 12.782], [-9.896, 5.515, 12.846], [-5.768, 8.973, 12.865], [1.012, 6.667, 12.897], [-1.067, 1.818, 12.936], [-7.482, 11.01, 12.98], [-0.314, 7.825, 13.001], [-8.404, 3.549, 13.051], [1.028, 4.954, 13.113], [-4.19, 4.793, 13.08], [-8.613, 8.556, 14.604], [-7.393, 6.049, 14.695], [-3.155, 9.031, 14.769], [-1.501, 6.825, 14.739], [-4.087, 1.526, 14.786], [-2.779, 4.312, 14.832], [-5.44, 4.173, 14.862], [-0.006, 4.427, 14.962], [-1.256, 1.925, 14.941], [-10.041, 5.877, 14.964], [-5.849, 8.802, 14.984], [1.277, 6.922, 15.022], [-8.383, 3.614, 15.054], [-7.471, 11.111, 15.057], [-4.1, 1.636, 17.014], [-2.8, 4.158, 17.054], [-5.641, 3.896, 17.026], [-8.43, 3.653, 17.021], [-1.55, 6.693, 17.002], [-4.353, 6.453, 17.007], [-7.163, 6.211, 16.966], [-10.013, 5.974, 16.964], [-1.304, 1.887, 16.982], [-3.047, 9.019, 16.969], [-5.884, 8.757, 16.961], [-8.715, 8.501, 16.938], [-0.036, 4.403, 17.084], [-7.439, 11.094, 17.009], [1.291, 6.985, 16.995], [-0.203, 7.669, 17.95], [-2.763, 2.544, 17.988], [-5.567, 2.278, 17.966], [-4.522, 9.701, 17.943], [-1.476, 5.097, 18.013], [-4.286, 4.85, 17.968], [-7.092, 4.595, 17.965], [-9.923, 4.334, 17.953], [2.628, 7.928, 17.957], [-3.016, 7.386, 17.943], [-5.808, 7.126, 17.931], [-8.628, 6.898, 17.924], [0.059, 2.795, 17.983], [-7.37, 9.439, 17.933], [1.355, 5.338, 17.961], [-0.098, 6.047, 18.944], [-2.685, 0.894, 18.932], [-1.649, 8.332, 18.925], [-4.476, 8.086, 18.911], [-1.394, 3.457, 18.974], [-4.226, 3.21, 18.953], [-7.048, 2.949, 18.924], [-6.009, 10.387, 18.91], [2.716, 6.288, 18.914], [-2.952, 5.785, 18.949], [-5.759, 5.53, 18.928], [-8.586, 5.278, 18.916], [0.139, 1.149, 18.927], [-7.302, 7.828, 18.905], [1.433, 3.722, 18.932], [-4.208, 3.203, 20.946], [-2.943, 5.771, 20.943], [-5.756, 5.53, 20.924], [-8.574, 5.279, 20.92], [-1.635, 8.325, 20.926], [-4.475, 8.087, 20.912], [-7.304, 7.837, 20.917], [1.424, 3.732, 20.939], [-1.381, 3.464, 20.966], [-7.04, 2.948, 20.918], [-6.007, 10.392, 20.919], [2.723, 6.291, 20.93], [-0.101, 6.03, 20.947], [0.148, 1.149, 20.936], [-2.672, 0.891, 20.939], [-4.196, 3.198, 22.945], [-2.932, 5.754, 22.943], [-5.75, 5.526, 22.92], [-8.566, 5.284, 22.918], [-1.632, 8.318, 22.925], [-4.473, 8.078, 22.909], [-7.286, 7.842, 22.924], [1.422, 3.732, 22.944], [-1.38, 3.463, 22.968], [-7.029, 2.958, 22.905], [-6.005, 10.402, 22.922], [2.728, 6.295, 22.935], [-0.098, 6.011, 22.954], [0.156, 1.158, 22.937], [-2.663, 0.897, 22.94], [-4.137, 1.575, 23.916], [-2.873, 4.123, 23.931], [-5.676, 3.888, 23.883], [-8.497, 3.647, 23.885], [-1.569, 6.699, 23.906], [-4.398, 6.44, 23.892], [-7.222, 6.201, 23.885], [-10.045, 5.937, 23.912], [-1.314, 1.83, 23.928], [-3.113, 9.027, 23.86], [-5.912, 8.786, 23.897], [-8.75, 8.506, 23.903], [-0.044, 4.377, 23.946], [-7.467, 11.094, 23.921], [1.257, 6.979, 23.912], [-0.208, 7.639, 24.846], [-2.772, 2.494, 24.88], [-5.64, 2.266, 24.848], [-4.554, 9.728, 24.82], [-1.534, 5.062, 24.908], [-4.344, 4.828, 24.869], [-7.125, 4.588, 24.807], [-9.963, 4.322, 24.881], [2.599, 7.916, 24.91], [-3.06, 7.376, 24.816], [-5.852, 7.152, 24.887], [-8.699, 6.879, 24.855], [0.042, 2.74, 24.904], [-7.38, 9.459, 24.837], [1.323, 5.351, 24.892]]}}], "notes_on_the_results": {"notes": ["at hole barriers under 0.25 eV the Fermi level is inside r²SCAN's own valence band, whose holes may hold the barrier up", "in its cell the two crystals have mixed, so the interface isn't abrupt: the barrier there is that of the mixed layer found, and not of the contact's own crystal and face, and the interface energy includes the heat of that reaction, as far as this thin cell and short search let it go", "the search could add or remove atoms at the chemical potentials given, as if from a reservoir, and the interface energy includes what that gained; had the two crystals been their only source, with pure elements left over, the same cells would give −3.19 J/m², or less if those elements reacted in turn"]}, "run_times": ["structure search with the learned potential PET-MAD, 3 runs (249 to 309 atoms): 1,285 to 2,406 s each on 16 vCPUs (AMD EPYC, Intel Xeon).", "r²SCAN relaxation in our DFT code (302 atoms): 1,024 s on 16 vCPUs (AMD EPYC).", "r²SCAN single point in our DFT code (302 atoms): 2,103 s on 60 vCPUs (Intel Xeon)."]}